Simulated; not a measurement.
{"material": "MgCu2", "space_group": "Fd-3m (227)", "method": "Plane-wave PAW DFT in our DFT code, on a perfect, fully ordered crystal, which may really be disordered, or stable only at another pressure or temperature. The main method, r²SCAN, relaxed it at 0 K within its space group, and searched its primitive cell for a lower electronic or magnetic state. Its Fermi surface is in r²SCAN, PBEsol, LAK (the meta-GGA of Lebeda, Aschebrock and Kümmel) and HSE06, all from that structure and any moments, with no further search. Spin–orbit coupling is left out unless it's named. The interpolated bands were cut into sheets at a row of energies, for a thermal mean at 295 K, and Chambers's formula was summed over the electrons' semiclassical orbits on them, without magnetic breakdown. Except in any section on phonons, the scattering isn't calculated. Every state is assumed to have either the same mean free path λ or the same relaxation time, whose size then cancels from the weak-field Hall coefficient. In r²SCAN, PBEsol, LAK and HSE06 the sheets are the program's coarser ones, since the run with the usual ones failed. The Hall tensors for assumed scattering in r²SCAN, PBEsol, LAK and HSE06, at 295 K, and any bands' parts of them, come instead from further runs, in which our own code summed the weak-field limit of Chambers's formula over the sheets' triangles, with no orbits. Those sheets were cut at the usual accuracy, though in r²SCAN, PBEsol, LAK and HSE06 without the program's optional refinement.", "definitions": "The Hall tensor R is that of E = (R B) × J, and is negative for electrons. Its mean is a third of its trace. The Hall density is 1/|eR|, from that mean, and counts the carriers only for a single round pocket. ρλ is the resistivity times an equal path, and its mean is that of the mean conductivity. The Hall mobility is the size of the mean R over the mean resistivity, so in an anisotropic metal it mixes directions. It's left out where the anisotropy is extreme, or puts it above the mobility for every choice of axes. The ballistic conductance is per area of the named plane. x lies along a, y in the plane of a and b, and z at right angles to both.", "tests": "Our tests, as shares of a Hall tensor's largest component (or of 0.5e-10 m³/C, if that is more), for assumed scattering: in the main method, finer meshes and sheets moved about 4,000 metals' tensors at 0 K by a median 0.3%, about one in 100 by over 10%, and the worst by 56%. Our own sum over the triangles stands in for the orbits where the usual sheets failed, where ρλ differs over tenfold between directions, or where the tensors at 0 and 295 K lie very far apart. In PBEsol, VASP with BoltzTraP2 repeated 131 cells of up to 8 atoms within a median 2.5% for equal paths and 5% for equal times, though a tenth were over about 20% off, and the worst 73%. The finer settings moved the mean transverse magnetoresistance at 100 T nm by a median 0.3% of itself and up to 20%, where it's over 0.001%. HSE06's k-mesh is twice as coarse as the others', and neither it nor the phonons' meshes were tested.", "lab_check": "Our Hall coefficients missed their lab check, which was fixed beforehand for equal paths. In 15 nonmagnetic compounds at room temperature, two of them silicides and none an aluminide, the main method's differed from the measured ones by a median 59%, with one sign wrong, and 5 of 14 elements' signs were wrong too. For equal times the compounds' differed by 57%, with no sign wrong. With the phonons' own scattering they differed by 39%, with no sign wrong, in the 14 that gave a value. Most of the measurements are of films or were read off figures, and three doubtful ones were left out. Other studies of three of our worst misses, which we looked for only afterwards, differ from those used by up to tenfold and lie nearer to ours, so these figures may overstate our errors up to twofold.", "doubts": ["Some of these results are doubtful; see the notes after them."], "with_the_phonons'_scattering": "Its phonons weren't calculated, so its stability is unchecked too.", "Hall_coefficient_at_295_K_for_assumed_scattering_1e-10_m3_C": {"r²SCAN": {"equal_mean_free_paths": -1.9, "equal_relaxation_times": -1.27}, "PBEsol": {"equal_mean_free_paths": -2.0, "equal_relaxation_times": -1.38}, "LAK": {"equal_mean_free_paths": -1.56, "equal_relaxation_times": -1.16}, "HSE06": {"equal_mean_free_paths": -1.16, "equal_relaxation_times": -1.17}}, "its_mean_for_equal_paths": {"sign": "All 4 methods with a value have it negative, though they share that assumption.", "range_across_methods_1e-10_m3_C": 0.84, "as_percent_of_their_mean_size": 51.0}, "from_that_mean": {"r²SCAN": {"sign": "as of electrons", "Hall_density_1e22_per_cm3": 3.29, "Hall_density_per_atom": 0.462, "Hall_mobility_for_each_nm_of_path_cm2_V_s": 2.37}, "PBEsol": {"sign": "as of electrons", "Hall_density_1e22_per_cm3": 3.12, "Hall_density_per_atom": 0.438, "Hall_mobility_for_each_nm_of_path_cm2_V_s": 2.45}, "LAK": {"sign": "as of electrons", "Hall_density_1e22_per_cm3": 4.0, "Hall_density_per_atom": 0.561, "Hall_mobility_for_each_nm_of_path_cm2_V_s": 2.0}, "HSE06": {"sign": "as of electrons", "Hall_density_1e22_per_cm3": 5.39, "Hall_density_per_atom": 0.756, "Hall_mobility_for_each_nm_of_path_cm2_V_s": 1.5}}, "by_band_in_r²SCAN_for_equal_paths": {"about": "The bands near the Fermi level, upwards in energy, but for those with next to no part. Two that a screw axis sticks together on a face of the zone count as one.", "bands": [{"percent_of_the_conductivity": 0.3, "part_of_the_mean_Hall_coefficient_1e-10_m3_C": 0.079}, {"percent_of_the_conductivity": 39.3, "part_of_the_mean_Hall_coefficient_1e-10_m3_C": 0.271}, {"percent_of_the_conductivity": 53.6, "part_of_the_mean_Hall_coefficient_1e-10_m3_C": -1.67}, {"percent_of_the_conductivity": 6.9, "part_of_the_mean_Hall_coefficient_1e-10_m3_C": -0.574}]}, "magnetoresistance": {"about": "The rise of the resistivity in a field, in % and to no finer than 0.001, for equal paths. It depends only on the field times the path. A mean is over fields and currents along x, y and z. These values have no lab check.", "transverse_mean": {"r²SCAN": {"100 T nm": 3.1, "1000 T nm": 53.0}, "PBEsol": {"100 T nm": 3.1, "1000 T nm": 52.0}, "LAK": {"100 T nm": 3.3, "1000 T nm": 55.0}, "HSE06": {"100 T nm": 3.4, "1000 T nm": 55.0}}, "longitudinal_mean": {"r²SCAN": {"100 T nm": 1.3, "1000 T nm": 23.0}, "PBEsol": {"100 T nm": 1.3, "1000 T nm": 23.0}, "LAK": {"100 T nm": 1.4, "1000 T nm": 24.0}, "HSE06": {"100 T nm": 1.8, "1000 T nm": 27.0}}}, "Fermi_surface": {"r²SCAN": {"rho_lambda_1e-16_ohm_m2": 8.01, "mean_speed_1e5_m_s": 9.71, "ballistic_conductance_1e15_S_m2": {"(001)": 0.919, "(110)": 0.959, "(111)": 0.902}}, "PBEsol": {"rho_lambda_1e-16_ohm_m2": 8.15, "mean_speed_1e5_m_s": 9.2, "ballistic_conductance_1e15_S_m2": {"(001)": 0.903, "(110)": 0.941, "(111)": 0.887}}, "LAK": {"rho_lambda_1e-16_ohm_m2": 7.81, "mean_speed_1e5_m_s": 9.65, "ballistic_conductance_1e15_S_m2": {"(001)": 0.94, "(110)": 0.984, "(111)": 0.925}}, "HSE06": {"rho_lambda_1e-16_ohm_m2": 7.73, "mean_speed_1e5_m_s": 12.1, "ballistic_conductance_1e15_S_m2": {"(001)": 0.961, "(110)": 0.99, "(111)": 0.937}}}, "at_0_K": {"Hall_coefficient_1e-10_m3_C": {"r²SCAN": {"equal_mean_free_paths": -2.0, "equal_relaxation_times": -1.27}}, "largest_change_of_a_component_with_finer_meshes_and_sheets_in_r²SCAN": {"equal_mean_free_paths": {"1e-10_m3_C": 0.009, "percent_of_the_largest_component": 0.5}, "equal_relaxation_times": {"1e-10_m3_C": 0.004, "percent_of_the_largest_component": 0.3}}}, "copper_calculated_likewise": {"Hall_coefficient_at_295_K_1e-10_m3_C": {"with_the_phonons'_scattering": {"r²SCAN": -0.399, "PBEsol": -0.389, "RPBE": -0.477}, "equal_mean_free_paths": {"r²SCAN": -0.357, "PBEsol": -0.358, "LAK": -0.35, "HSE06": -0.375}, "equal_relaxation_times": {"r²SCAN": -0.452, "PBEsol": -0.453, "LAK": -0.444, "HSE06": -0.472}}, "transverse_magnetoresistance_at_100_T_nm_percent": {"r²SCAN": 0.027, "PBEsol": 0.027, "LAK": 0.027, "HSE06": 0.028}}, "structure_in_r²SCAN": {"conventional_cell": {"lengths_A": [6.957, 6.957, 6.957], "angles_deg": [90.0, 90.0, 90.0]}, "primitive_vectors_A": [[0.0, 3.4785, 3.4785], [3.4785, 0.0, 3.4785], [3.4785, 3.4785, 0.0]], "fractional_sites": [["Mg", 0.75, 0.75, 0.75], ["Mg", 0.5, 0.5, 0.5], ["Cu", 0.125, 0.125, 0.125], ["Cu", 0.125, 0.125, 0.625], ["Cu", 0.125, 0.625, 0.125], ["Cu", 0.625, 0.125, 0.125]]}, "notes_on_the_results": {"doubts": ["In HSE06 the program warned of a possible lower state, with a gap or unpaired spins, though true metals can get that warning too. None was searched for."]}, "run_times": ["r²SCAN relaxation of the crystal, with a search for lower electronic states, in our DFT code (6 atoms): 28 s on 32 vCPUs (AMD EPYC).", "r²SCAN Fermi sheets at 295 K, with their orbits in a magnetic field, in our DFT code, in which at least one calculation stopped for want of memory: 37 s on 16 vCPUs (Intel Xeon).", "r²SCAN Fermi sheets at 295 K, with their orbits in a magnetic field, in our DFT code (6 atoms): 458 s on 16 vCPUs (AMD EPYC 9755).", "r²SCAN Fermi sheets at 0 K, with their orbits in a magnetic field, in our DFT code, 2 runs (6 atoms): 44 to 155 s each on 16 vCPUs (AMD EPYC, Intel Xeon).", "PBEsol Fermi sheets at 295 K, with their orbits in a magnetic field, in our DFT code, in which at least one calculation stopped for want of memory: 58 s on 16 vCPUs (Intel Xeon).", "PBEsol Fermi sheets at 295 K, with their orbits in a magnetic field, in our DFT code (6 atoms): 217 s on 16 vCPUs (AMD EPYC 9755).", "LAK Fermi sheets at 295 K, with their orbits in a magnetic field, in our DFT code, in which at least one calculation stopped for want of memory: 23 s on 16 vCPUs (AMD EPYC).", "LAK Fermi sheets at 295 K, with their orbits in a magnetic field, in our DFT code (6 atoms): 365 s on 16 vCPUs (AMD EPYC 9755).", "HSE06 Fermi sheets at 295 K, with their orbits in a magnetic field, in our DFT code, in which at least one calculation stopped for want of memory: 37 s on 16 vCPUs (AMD EPYC).", "HSE06 Fermi sheets at 295 K, with their orbits in a magnetic field, in our DFT code (6 atoms): 90 s on 16 vCPUs (AMD EPYC).", "r²SCAN Fermi sheets at 295 K, for the sum over their triangles, in our DFT code, in which at least one calculation stopped for want of memory: 27 s on 16 vCPUs (Intel Xeon).", "r²SCAN Fermi sheets at 295 K, for the sum over their triangles, in our DFT code (6 atoms): 60 s on 32 vCPUs (Intel Xeon).", "PBEsol Fermi sheets at 295 K, for the sum over their triangles, in our DFT code, in which at least one calculation stopped for want of memory: 21 s on 16 vCPUs (AMD EPYC).", "PBEsol Fermi sheets at 295 K, for the sum over their triangles, in our DFT code (6 atoms): 118 s on 32 vCPUs (Intel Xeon).", "LAK Fermi sheets at 295 K, for the sum over their triangles, in our DFT code, in which at least one calculation stopped for want of memory: 37 s on 16 vCPUs (AMD EPYC).", "LAK Fermi sheets at 295 K, for the sum over their triangles, in our DFT code (6 atoms): 42 s on 32 vCPUs (AMD EPYC).", "HSE06 Fermi sheets at 295 K, for the sum over their triangles, in our DFT code, in which at least one calculation stopped for want of memory: 34 s on 16 vCPUs (AMD EPYC).", "HSE06 Fermi sheets at 295 K, for the sum over their triangles, in our DFT code (6 atoms): 121 s on 32 vCPUs (Intel Xeon)."]}